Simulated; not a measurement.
{"formula": "MgZr2Ir2", "space_group": "Immm", "property": "relaxed structure and formation energy", "method": {"name": "r²SCAN", "program": "dft", "known_error": "On alloys and other crystals with few anions or none in our tests, it missed measured formation enthalpies by 0.05 eV per atom and volumes by 1.5% on average. Its competing phases and elements may have used any of our builds. Put on one zero, their energies agreed within 0.13 meV per atom in nine of ten, but about one magnetic run in fifty ended in another state."}, "notes": ["A learned potential took the relaxation's first steps, and DFT finished it. No distortion of lower symmetry was looked for, except any that an order of spins or orbitals brings, so the crystal may be unstable against one.", "The values with spin–orbit coupling rest on a further run, with no atom moved. All the others leave it out.", "The hull is built from a list of measured and predicted phases of these elements, in the same method. Most of those were relaxed by a learned potential and then loosely by DFT, which in a few left the potential's cell as it was.", "In our tests the cohesive energies of 22 transition metals missed by 0.4 eV per atom on average, and a compound carries its elements' errors in proportion.", "The states at the Fermi level are averaged over about 0.1 eV.", "The formation energy is relative to hcp Mg, ω-Zr (lower in r²SCAN than its usual form) and fcc Ir.", "Our list of phases has no other structure of this formula, so none was compared."], "structure": {"cell": {"a": 4.343, "b": 5.677, "c": 7.526}, "sites": [["Mg", "2a", 0, 0, 0], ["Zr", "4j", 0.5, 0, 0.3001], ["Ir", "4h", 0, 0.2338, 0.5]], "relaxed_in": "r²SCAN", "before_relaxation": {"source": "a calculated one from the Alexandria database", "space_group": "Immm", "cell": {"a": 4.37, "b": 5.695, "c": 7.59}, "sites": [["Mg", "2a", 0, 0, 0], ["Zr", "4j", 0.5, 0, 0.2999], ["Ir", "4h", 0, 0.2329, 0.5]]}}, "values": {"formation_energy_eV_per_atom": -0.75, "energy_above_hull_meV_per_atom": 50, "cohesive_energy_eV_per_atom": 6.22, "band_gap_eV": 0.0, "states_at_fermi_level_per_eV_per_atom": 0.72, "unenhanced_sommerfeld_coefficient_mJ_per_K2_per_mol_of_atoms": 1.7, "density_g_per_cm3": 10.58, "volume_Å3_per_atom": 18.55, "magnetic_order": "none", "formation_energy_with_spin_orbit_eV_per_atom": -0.747, "band_gap_with_spin_orbit_eV": 0.0, "states_at_fermi_level_with_spin_orbit_per_eV_per_atom": 0.74, "dimensions_of_bonding": 3, "is_polar": false, "nearest_neighbours_Å": {"Mg–Ir": 2.65, "Zr–Ir": 2.72}, "neighbours": {"Mg": "4 Ir at 2.65 Å and 8 Zr (4 at 3.13 and 4 at 3.21 Å)", "Zr": "6 Ir (2 at 2.72 and 4 at 2.96 Å), 5 Zr (1 at 3.01 and 4 at 3.65 Å) and 4 Mg (2 at 3.13 and 2 at 3.21 Å)", "Ir": "2 Mg at 2.65 Å, 2 Ir at 2.65 and 3.02 Å and 6 Zr (2 at 2.72 and 4 at 2.96 Å)"}, "lowest_mixture_of_other_formulas": [{"formula": "MgZrIr", "space_group": "Pnma", "share_of_atoms": 0.6, "formation_energy_eV_per_atom": -0.685, "structure_is_by_analogy": true}, {"formula": "ZrIr", "space_group": "Cmcm", "share_of_atoms": 0.4, "formation_energy_eV_per_atom": -0.972, "structure_is_from": "the Materials Project"}], "energy_above_that_mixture_meV_per_atom": 50}, "notes_on_the_results": {"notes": ["No lower state came from starting with parallel or opposed spins."]}, "run_times": {"relaxation_and_ground_state": ["The learned potential PET-MAD, first guess at the structure, which DFT may not use (5 atoms): 15 s on 4 vCPUs (AMD EPYC).", "r²SCAN single point, 9 runs: from 6 s (5 atoms, 96 k-points, spin-polarised) to 26 s (10 atoms, 180 k-points, spin-polarised, light settings) on 4 vCPUs, summing to 2.5 min.", "r²SCAN single point, 2 runs (10 atoms, 180 k-points, spin-polarised, light settings): 10 to 20 s each on 16 vCPUs.", "r²SCAN relaxation (5 atoms, 576 k-points, 7 steps): 17 s on 4 vCPUs (AMD EPYC).", "r²SCAN single point with band energies (5 atoms, 576 k-points, bands at 356 k-points): 19 s on 4 vCPUs (Intel Xeon).", "r²SCAN single point with density of states (5 atoms, 256 k-points, 2,048-point k-mesh for the density of states): 14 s on 4 vCPUs (Intel Xeon).", "r²SCAN+SOC single point with density of states (5 atoms, 256 k-points, 2,048-point k-mesh for the density of states): 13 s on 16 vCPUs (AMD EPYC).", "Together these used 26 vCPU-minutes."]}}